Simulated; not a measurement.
{"property": "core-level binding energies and their shifts (XPS)", "surface": "hydroxylated monoclinic HfO₂(-111), with 2.3 terminal OH and 2.3 bridging OH per nm²", "species": "GaCl3 (gallium trichloride), adsorbed whole. 2 of its Cl are each bonded to 1 Hf of the surface; its Ga is bonded to 1 O of the surface.", "structure_from": "r²SCAN+rVV10 in our DFT code relaxed it, after a search with a learned potential. It's the lowest structure found in which the adsorbate stays whole, and its reactions, which may lead lower, weren't searched for. In that functional it lies at -2.71 eV from the clean slab and the free adsorbate.", "series": ["Core levels after adsorption of compounds of Ga on hydroxylated monoclinic HfO₂(-111), with 2.3 terminal OH and 2.3 bridging OH per nm², changing the ligands", "Core levels after adsorption of the compounds MCl3 on hydroxylated monoclinic HfO₂(-111), with 2.3 terminal OH and 2.3 bridging OH per nm², changing the central atom M", "Core levels after adsorption of GaCl3 on hydroxylated crystalline oxides, changing the oxide", "Core levels after adsorption of GaCl3 on the metals, nitrides and oxides that meet in selective deposition, changing the surface", "Core levels after adsorption of GaCl3 on monoclinic HfO₂(-111), changing how the surface is ended"], "slab": "The slab was cut from the bulk crystal, with 3 trilayers, of which the lowest is held. Water was split on it, at places that were sought with the learned potential PET-MAD and ranked in r²SCAN+rVV10. Its back has the same ending, which is held too. Here its cell has 12 H, 78 O, 36 Hf, Ga and 3 Cl in all, on 1.31 nm², which makes 0.76 of the added species per nm². A terminal OH can lean over to bridge two Hf at almost no change of energy, so an adsorbate can move it. On the like face of ZrO₂ every OH is bridging.", "definition": "A binding energy is the energy that takes one electron out of that atom's core shell, with the other electrons relaxed and the nuclei held, as in the main line of an X-ray photoelectron spectrum (XPS). It counts from the clean face's vacuum level, with the substrate's own lines held where they are on the clean face, as spectra are aligned in practice. A measured spectrum counts from the sample's Fermi level, and so lies several eV lower, so it's the distances between the lines here, the substrate's included, that compare with one. A shift is this line less the other, so that a positive one is a higher binding energy. Its initial-state part is the change in the depth of the shell's Kohn–Sham level without a hole, and its final-state part is the rest, which is negative where the hole is better screened. Satellites, multiplets and vibrations are left out.", "method": "Plane-wave PAW DFT in VASP 6.6.1, in r²SCAN, HSE06 and PBEsol, all on that one structure, with a cutoff of 450 eV, real-space projectors, Gaussian smearing of 0.05 eV, the Γ point, and the Coulomb kernel cut off across the vacuum. The PAW files are H, O, Hf_sv_GW, Ga_d and Cl_GW. Each energy is the difference of two self-consistent total energies, with and without the hole (ΔSCF). The hole is spherical and has no spin, and the rest of the core is frozen. The runs have no spin. The electron leaves the slab. Our own classical correction turns the thin slab, with a hole in every cell, into a thick solid with one hole. It treats the hole as a charge in a layered dielectric (after Komsa and Pasquarello, Phys. Rev. Lett. 110, 095505, 2013), whose permittivity is the slab's own answer to a field in r²SCAN. With a hole the bands' fillings are held, with few or no empty bands, so VASP's warnings of too few bands and of their order are expected. The energy is minimised until a step gains under 3 meV, or for at most 16 steps (twice, if those still gain over 30), in PBEsol from the ground state's orbitals, and then in each other functional from the last one's. That aims at the state which grows out of the ground state, though where the hole pulls an empty level down, electrons can drift into it. Charges are Bader's, from critic2, and count the hole's own. They're only a rough guide to a shift, since a hole makes its atom's basin swell, and the border between two atoms of one element moves easily. So a species' gain of Bader electrons overstates what the hole draws from the slab, most of all where its atom is bonded to the surface. A bond here is a distance within about 0.4 Å of the sum of two covalent radii.", "scale": "The calculation gives only differences, so each functional is made to match one measured line of each element, which no shift depends on: Ga 2p3/2 at 1116.4 eV from the Fermi level in gallium (as given by the X-Ray Data Booklet), with HSE06 made to match r²SCAN on GaMe3 gas instead; Cl 2p3/2 at 207.39 eV in HCl gas (as given by Beach, 1985); Hf 4f7/2 at 14.2 eV from the Fermi level in hafnium (as given by the X-Ray Data Booklet), with HSE06 made to match r²SCAN on HfCl4 gas instead; O 1s at 539.9 eV in H2O gas (as given by Ozaki et al., 2016). ", "known_errors": "Our lab check was on OH, water and small molecules on oxides, half of them on TiO₂. r²SCAN missed 14 measured shifts between two lines of one element in one sample by 0.30 eV on average, or 11% of their mean size (HSE06 by 0.31 eV and PBEsol by 0.29 eV), and by 1.1 at most, and had the right sign in 14 of the 14 of 0.2 eV or more. It missed 4 distances between lines of unlike elements by 0.34 eV on average, or 0.16% (HSE06 by 0.26 eV and PBEsol by 0.53 eV), and by 0.5 at most. That met our own marks. It had no case like this one, with such a species on this sort of substrate, so these values' errors may be larger. A transition metal's own line in a compound is less sure: r²SCAN missed 6 measured shifts of Ti, Cr, Fe and Co between gases by 0.45 eV on average, or 18% (HSE06 by 0.30 eV). The scale of Ga and Hf is set in a metallic crystal, and carries over to other materials less well. On such scales r²SCAN's binding energies of gases were off from measurements by -0.1 to +0.1 eV for Sn, -1.2 to -0.3 eV for Ti, -1.1 to -0.3 eV for Cr, +0.3 to +0.4 eV for Fe and +0.2 to +0.9 eV for Co (at most 0.3%), and no other element was tested. A distance between such a line and another element's has that error too, and shifts between like compounds should be surer. On the molecules by which we chose the PAW files, r²SCAN's shifts differed on average from those of all-electron PySCF, whose whole core relaxes, by 0.04 eV for Ga (2%; 4 molecules; 0.29 eV in the final-state part alone), 0.09 eV for Cl (3%; 7 molecules; 0.03 eV in the final-state part alone), 0.04 eV for Hf (2%; 3 molecules; 0.25 eV in the final-state part alone) and 0.03 eV for O (2%; 8 molecules; 0.05 eV in the final-state part alone). In tests on a few insulators and semiconductors, a line moved by 0.03 eV on average and 0.16 at most with the holes twice as far apart, at the same coverage (21 holes, in PBEsol); by 0.03 eV on average and 0.10 at most with a thicker slab (9 holes, in PBEsol); by 0.01 eV on average and 0.08 at most with a finer k-mesh (15 holes, in PBEsol); by 0.03 eV on average and 0.13 at most with a cutoff of 600 eV and exact projectors (9 holes, in r²SCAN). Between our thin slabs of one compound, the distance of the substrate's own lines from each other varies by up to about 0.4 eV (0.7 in SrTiO₃). No shift of a surface species from a free molecule was checked against measurements, and such a one also has the error of the face's vacuum level. The lines are for this coverage, and include the field of the species in the other cells. In three PBEsol tests outside metals, a quarter of the coverage moved a line by 0.14 to 0.37 eV, or 14 to 27% of the species' change to the vacuum level. A line also depends on its structure: bonds 0.02 Å shorter moved one molecule's Hf 4f by 0.22 eV.", "substrate": {"about": "Its own lines are of a hole on one atom near the clean slab's middle, which is only 5 Å under its outermost atoms, moved by their initial-state shifts to the mean of that element's atoms there.", "binding_energy_eV": {"Hf 4f7/2": {"r²SCAN": 21.33, "HSE06": 21.31, "PBEsol": 20.97}, "O 1s": {"r²SCAN": 535.2, "HSE06": 535.2, "PBEsol": 535.35}}, "standard_deviation_of_those_atoms'_levels_in_r²SCAN_eV": {"Hf": 0.05, "O": 0.21}, "electronic_permittivity_in_the_slab's_middle_in_r²SCAN": 4.5, "change_of_the_vacuum_level_from_the_clean_face's_in_r²SCAN_eV": 0.61}, "lines": [{"line": "Ga 2p3/2", "atom": "Ga1", "which_is": "Ga in GaCl3, bonded to 3 Cl, and to O of the surface", "atoms_like_it_with_itself": 1, "bond_lengths_ang": {"Cl": [2.14, 2.21, 2.23], "surface O": [1.86]}, "height_over_the_clean_face's_outermost_heavy_atom_ang": 1.2, "binding_energy_eV": {"r²SCAN": 1123.6, "HSE06": 1123.7, "PBEsol": 1123.33}, "in_r²SCAN": {"bader_charge_without_and_with_the_hole_e": [1.71, 2.02], "species'_gain_of_bader_electrons_with_the_hole": 0.23, "correction_for_the_hole's_images_already_included_eV": 2.77}}, {"line": "Cl 2p3/2", "atom": "Cl2", "which_is": "Cl in GaCl3, bonded to Ga, and to Hf of the surface", "atoms_like_it_with_itself": 2, "bond_lengths_ang": {"Ga": [2.21], "surface Hf": [2.77]}, "height_over_the_clean_face's_outermost_heavy_atom_ang": 0.9, "binding_energy_eV": {"r²SCAN": 204.32, "HSE06": 204.33, "PBEsol": 204.28}, "in_r²SCAN": {"bader_charge_without_and_with_the_hole_e": [-0.59, 0.08], "species'_gain_of_bader_electrons_with_the_hole": 0.18, "range_of_the_like_atoms'_initial-state_shifts_from_this_one_eV": [0.0, 0.19], "correction_for_the_hole's_images_already_included_eV": 2.68}}, {"line": "Cl 2p3/2", "atom": "Cl3", "which_is": "Cl in GaCl3, bonded to Ga", "atoms_like_it_with_itself": 1, "bond_lengths_ang": {"Ga": [2.14]}, "height_over_the_clean_face's_outermost_heavy_atom_ang": 3.2, "binding_energy_eV": {"r²SCAN": 204.01, "HSE06": 204.02, "PBEsol": 204.01}, "in_r²SCAN": {"bader_charge_without_and_with_the_hole_e": [-0.59, 0.13], "species'_gain_of_bader_electrons_with_the_hole": 0.16, "correction_for_the_hole's_images_already_included_eV": 2.98}}, {"line": "Hf 4f7/2", "atom": "Hf4", "which_is": "surface Hf bonded to 6 O, and to Cl of the species", "atoms_like_it_with_itself": 2, "bond_lengths_ang": {"O": [2.03, 2.11, 2.13, 2.13, 2.14, 2.27], "species Cl": [2.77]}, "height_over_the_clean_face's_outermost_heavy_atom_ang": -1.8, "binding_energy_eV": {"r²SCAN": 21.42, "HSE06": 21.41, "PBEsol": 21.05}, "shifts": [{"from": "the substrate's own line", "eV": {"r²SCAN": 0.09, "HSE06": 0.11, "PBEsol": 0.07}, "initial-state_part_in_r²SCAN_eV": 0.06, "final-state_part_in_r²SCAN_eV": 0.03}], "in_r²SCAN": {"bader_charge_without_and_with_the_hole_e": [2.64, 2.77], "range_of_the_like_atoms'_initial-state_shifts_from_this_one_eV": [0.0, 0.1], "correction_for_the_hole's_images_already_included_eV": 2.34}}, {"line": "O 1s", "atom": "O5", "which_is": "surface O bonded to H and Hf, and to Ga of the species", "atoms_like_it_with_itself": 1, "bond_lengths_ang": {"H": [0.98], "Hf": [2.17], "species Ga": [1.86]}, "hydrogen_bonds": ["donated to O, 1.91 Å from the H"], "height_over_the_clean_face's_outermost_heavy_atom_ang": 0.0, "binding_energy_eV": {"r²SCAN": 537.1, "HSE06": 537.1, "PBEsol": 537.07}, "shifts": [{"from": "the substrate's own line", "eV": {"r²SCAN": 1.9, "HSE06": 1.91, "PBEsol": 1.72}, "initial-state_part_in_r²SCAN_eV": 0.9, "final-state_part_in_r²SCAN_eV": 1.0}], "in_r²SCAN": {"bader_charge_without_and_with_the_hole_e": [-1.33, -0.86], "correction_for_the_hole's_images_already_included_eV": 2.58}}], "agreement_of_the_functionals": {"shifts_whose_sign_they_agree_on": 1, "shifts_whose_sign_they_disagree_on": 0, "other_shifts_within_0.1_eV_of_zero_in_one_or_more": 1, "their_mean_span": "0.11 eV, or 11% of the shifts' mean size"}, "clean_face's_top_atoms'_binding_energies_in_r²SCAN_eV": ["O bonded to H and Hf, 0.0 Å deep: 535.96", "Hf bonded to 7 O, 1.9 Å deep: 21.28", "Hf bonded to 7 O, 2.2 Å deep: 21.59", "O bonded to H and 2 Hf, 0.6 Å deep: 536.22", "O bonded to 3 Hf, 1.3 Å deep: 534.75", "O bonded to 3 Hf, 1.2 Å deep: 535.15", "Hf bonded to 6 O, 1.9 Å deep: 21.52", "O bonded to 4 Hf, 2.8 Å deep: 535.51", "O bonded to 3 Hf, 2.0 Å deep: 534.75", "O bonded to 3 Hf, 1.7 Å deep: 535.11", "O bonded to 3 Hf, 3.2 Å deep: 535.19"], "structure": {"about": "In Å, with z along the outward normal. The atoms with lines are numbered, and the rest of the species and the slab's nearest atoms follow.", "cell_ang": [[11.87, 0.0, 0.0], [-4.945, 11.033, 0.0], [0.0, 0.0, 24.0]], "atoms": ["Ga1 0.00 0.00 0.00", "Cl2 1.48 -1.60 -0.35", "Cl3 -0.81 -0.22 1.97", "Hf4 1.20 -1.80 -3.10", "O5 -1.40 -0.04 -1.22", "Cl 0.80 2.06 -0.26", "H -2.03 -0.79 -1.12", "O 1.25 -2.02 -5.11", "O 3.22 -1.23 -3.05", "O 2.31 -3.62 -3.22", "O 0.75 0.24 -2.72", "O -0.05 -3.41 -2.43", "Hf -1.28 0.62 -3.28", "O -0.89 -1.38 -3.88", "O -3.26 0.05 -3.14", "Hf 1.70 2.19 -2.85", "O -2.92 -2.33 -1.82", "O 0.64 4.10 -2.45", "O -2.36 2.44 -2.98", "O 3.44 1.38 -1.90", "Hf 4.29 -3.07 -3.17", "H 3.94 2.10 -1.43", "Hf -1.79 -3.35 -3.52", "Hf -0.51 -1.22 -5.98", "O 4.03 -3.67 -1.26", "Hf 1.06 -5.22 -2.94", "H -3.15 -3.04 -1.22"]}, "run_times": ["the ground state of a slab in VASP, in PBEsol and then r²SCAN and then HSE06, with its answer to a field (130 atoms): 2,642 s on 16 vCPUs (Intel Xeon).", "a core hole of a slab in VASP, in PBEsol and then r²SCAN and then HSE06, 5 runs (130 atoms): 1,772 to 2,712 s each on 16 vCPUs (AMD EPYC, Intel Xeon)."]}